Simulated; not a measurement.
{"subject": "A step of wet etching: the Si–Si bond of SiH(SiH₃)(OH)–SiH₃, attacked in water by water, helped by H₃PO₄, with 3 further water molecules", "context": "The cluster is a free molecule that stands for one site of silicon, with no lattice to hold it. The etchant is met in hot phosphoric acid. Clusters and etchants are crossed systematically, so this needn't be a workable etch, and one step's rate isn't a film's etch rate.", "cluster_smiles": "O[SiH:1]([SiH3])[SiH3:2]", "etchant_smiles": "[OH2:3].OP(O)(O)=O", "numbered_atoms": "1 is the centre, 2 leaves it, and 3 or an atom like it attacks. Protons on N, O, S and halogens are free to move, so the names are of the starting forms.", "total_charge": 0, "method": {"search": "A learned potential (OrbMol-v2), with a correction for the solvent that we fitted to DFT, searched at random for the complexes, intermediates and saddles, with protons passing directly or by way of the other molecules. It kept only paths on which the named etchant breaks the named bond, though a water may bind the centre too, and which leave the cluster's other bonds whole. So an attack by another of the molecules, on another bond or on a capping group may be faster. Most of that search ran on a quicker network that we taught to copy the potential, which then refined the lowest. All structures are closed shells, so no path by way of radicals, or of the solid's own electrons and holes, was searched.", "structures_and_vibrations": "B3LYP-D4 in PySCF, in a C-PCM continuum of water with SMD's radii (but at least 2 Å for metals), then converged the lowest candidates, followed each saddle downhill to both its ends by relaxations in short steps, and gave the vibrations, by differences of its forces. Its basis is def2-SVP on H to F, and def2-TZVP on heavier atoms without the main groups' f functions, with diffuse functions on N, chalcogens and halogens. Every structure, vibration and energy here is from DFT or beyond. ", "energies": "Final energies are single points by PySCF, in the def2-TZVPD basis with density fitting, in SMD's continuum of water at 25 °C, with SMD18's radii for Br and I and at least 2 Å for each metal. Elements past Kr have def2's scalar-relativistic core potentials, and there is no other relativity, no spin–orbit coupling and no counterpoise correction. The second continuum is C-PCM, with 1.2 times the van der Waals radii (1.32 Å for H, and at least 2.4 Å for metals) and no surface tensions. The values in a vacuum are on the same structures. There most ions with two or more negative charges don't bind their last electrons, which only the basis holds in. CCSD(T) is a composite estimate of its basis limit in a vacuum, with ωB97M-V's solvation energy added: Hartree–Fock in quadruple zeta, MP2's correlation extrapolated from triple and quadruple zeta (both by PySCF), and Psi4's DLPNO-CCSD(T) less its local MP2 in triple zeta, with its normal cut-offs, but for a tight one on pairs and looser ones on triples. The bases are jun-cc-pV(n+d)Z for H, B to F and Al to Cl, cc-pwCVnZ for the d block, and aug-cc-pwCVnZ less its highest diffuse shell for the heavier p block, with core potentials from Cu on. The d block's outer cores and the heavier p block's d shells are correlated, and other cores are frozen. On 14 small reactions of ours, the local approximation was 0.014 eV (0.6% of their mean size) from canonical CCSD(T) on average, and at most 0.04 eV (3%), and bound every complex a little too weakly.", "charges_and_bond_orders": "Charges, Wiberg's bond orders (both in intrinsic atomic orbitals) and frontier levels are ωB97M-V's in SMD. Atoms are numbered by their lines in that point's own structure, and angles are in degrees.", "free_energies": "A free energy adds to each method's energy the zero-point and thermal terms of a rigid rotor and harmonic oscillator, with Grimme's free-rotor entropy for soft modes, at 1 mol/L. Each state is the lowest arrangement that was found for it, with no symmetry number or entropy of conformers, so values are for one bond. Changes of conformer and of hydrogen bonds, the moves of protons away from an intermediate's centre or within the reactants' and products' complexes, and a metal's uptake of water are all taken to be fast.", "barriers_and_rates": "The barrier is the largest rise in free energy along the path, from the separate reactants, their complex, or any intermediate that is reached before that rise's top. B3LYP-D4, with estimated thermal terms, judges which minima off the path are so reached. But where such a minimum seemed deep enough to raise the barrier, and its way in lay within about 30 kJ/mol of that top, ωB97M-V at 25 °C settles it for all methods. Every method's barrier is along the path that is lowest by ωB97M-V, which needn't be its own lowest. Rates are Eyring's, with no tunnelling or recrossing. The continuum is that of pure water at 25 °C at every temperature, which is a rough stand-in for a hot or concentrated bath, and its own entropy is counted in the energy. Bringing molecules together costs a gas's entropy here, so a barrier from the separate reactants probably grows too fast with temperature, by roughly 15 kJ/mol in 100 K, and these rates give no reliable activation energy."}, "known_errors": "These calculations missed their check against measurements, in every method. On 31 measured rates of molecules in water, ωB97M-V's barriers are 13 kJ/mol (17%) off on average, which is over a hundredfold in rate. It orders 49 of 53 clearly different pairs of molecules' rates rightly, but its differences are about as far off as the measured ones are large. Against 19 etch rates of Si, Ge and their compounds, each taken as one site's barrier, it's 27 kJ/mol (30%) off, and orders only 16 of 21 clear pairs rightly, so it doesn't predict selectivities. Its 22 activation energies are 30 kJ/mol (51%) too low on average. No molecule tested an oxidation, fluoride's attack on Si, or any bond of Si or Ge but Si–O, and nothing tested HfO₂, ZrO₂, a low-k film or any III–V compound but AlN. For Si–Si and Si–H bonds, ωB97M-V's barriers are 4 kJ/mol (5%) off on average against five etch rates of silicon, in baths with no oxidant. Water's own path also runs in such a bath, so a barrier above water's doesn't mean that this etchant slows the step. In our own tests, three new searches in place of the one, with an earlier and less thorough way of following them up, moved 102 barriers by 4 kJ/mol (6%) on average, 13 of them by over 10, and by at most 26. Converging and vibrating the structures again in a triple-zeta basis on every atom moved 21 smaller cases' barriers by 1.2 kJ/mol (1.4%) on average, and by at most 4. The forces leave out the grid's response. Adding it, on a finer grid, moved 34 structures' free energies by 0.3 kJ/mol on average (0.4% of a typical barrier), and by at most 3.", "separate_reactants": {"about": "The zero of every level is the cluster alone at 1 mol/L, and the etchant together with its waters at 1 mol/L, each in the continuum.", "cluster": {"centre": "Si2", "centre's_charge": 0.7, "centre's_neighbours": [{"atoms": "Si2–Si4", "group": "SiH₃, which leaves", "length_ang": 2.355, "bond_order": 0.96, "charge": 0.35}, {"atoms": "Si2–O1", "group": "OH", "length_ang": 1.676, "bond_order": 0.74, "charge": -0.91, "hydrogen_bonds_accepted": 0, "angle_from_the_leaving_atom": 112}, {"atoms": "Si2–Si3", "group": "SiH₃", "length_ang": 2.355, "bond_order": 0.96, "charge": 0.35, "angle_from_the_leaving_atom": 110}, {"atoms": "Si2–H6", "group": "H", "length_ang": 1.486, "bond_order": 0.93, "charge": -0.14, "angle_from_the_leaving_atom": 109}], "highest_filled_eV": -9.28, "lowest_empty_eV": 0.769}, "etchant_with_its_waters": {"molecules": "H₃PO₄ + 4 H₂O", "highest_filled_eV": -11.133}}, "mechanism": "associative: the centre takes a new group, and the bond breaks afterwards", "lowest_path_found": [{"point": "the reactants' complex", "molecules": "H₃PO₄ + Si₃H₈O + 4 H₂O", "free_energy_at_25_C_kJ_per_mol": {"ωB97M-V": 15.6, "PBE0-D3(BJ)": 7.5, "r²SCAN-D4": 8.6, "LC-ωPBE-D3(BJ)": 13.0, "CCSD(T)": 17.5, "ωB97M-V in C-PCM": 15.8}, "energy_without_thermal_terms_by_ωB97M-V_kJ_per_mol": -39.7, "centre": "Si2", "centre's_charge": 0.67, "centre's_neighbours": [{"atoms": "Si2–Si4", "group": "SiH₃, which leaves", "length_ang": 2.347, "bond_order": 0.98, "charge": 0.38}, {"atoms": "Si2–O1", "group": "OH", "length_ang": 1.676, "bond_order": 0.73, "charge": -0.87, "hydrogen_bonds_accepted": 2, "angle_from_the_leaving_atom": 106}, {"atoms": "Si2–Si3", "group": "SiH₃", "length_ang": 2.354, "bond_order": 0.96, "charge": 0.35, "angle_from_the_leaving_atom": 112}, {"atoms": "Si2–H15", "group": "H", "length_ang": 1.49, "bond_order": 0.91, "charge": -0.15, "angle_from_the_leaving_atom": 110}], "imaginary_modes_counted_as_real_per_cm": ["6i"]}, {"point": "saddle 1", "what": "Between the two ends of its descents, Si2–O12 forms and H26 moves from O12 to O9.", "unstable_mode_per_cm": "126i", "that_mode_mostly_changes": ["O12–H26", "Si2–O12", "O9–H26"], "free_energy_at_25_C_kJ_per_mol": {"ωB97M-V": 94.5, "PBE0-D3(BJ)": 84.4, "r²SCAN-D4": 78.4, "LC-ωPBE-D3(BJ)": 93.1, "CCSD(T)": 107.2, "ωB97M-V in C-PCM": 98.1}, "energy_without_thermal_terms_by_ωB97M-V_kJ_per_mol": 34.6, "centre": "Si2", "centre's_charge": 0.81, "centre's_neighbours": [{"atoms": "Si2–Si4", "group": "SiH₃, which leaves", "length_ang": 2.358, "bond_order": 0.94, "charge": 0.31}, {"atoms": "Si2–O1", "group": "OH", "length_ang": 1.719, "bond_order": 0.64, "charge": -0.84, "hydrogen_bonds_accepted": 1, "angle_from_the_leaving_atom": 119}, {"atoms": "Si2–Si3", "group": "SiH₃", "length_ang": 2.441, "bond_order": 0.84, "charge": 0.21, "angle_from_the_leaving_atom": 94}, {"atoms": "Si2–O12", "group": "OH", "length_ang": 1.991, "bond_order": 0.33, "charge": -0.79, "hydrogen_bonds_accepted": 2, "angle_from_the_leaving_atom": 89}, {"atoms": "Si2–H15", "group": "H", "length_ang": 1.493, "bond_order": 0.87, "charge": -0.18, "angle_from_the_leaving_atom": 118}], "other_changing_bonds": [{"atoms": "O9–H26", "length_ang": 1.089, "bond_order": 0.55}, {"atoms": "O12–H26", "length_ang": 1.374, "bond_order": 0.28}]}, {"point": "intermediate 1", "what": "an adduct", "molecules": "Si₃H₉O₂⁻ + H₃PO₄ + H₃O⁺ + 2 H₂O", "free_energy_at_25_C_kJ_per_mol": {"ωB97M-V": 94.1, "PBE0-D3(BJ)": 84.2, "r²SCAN-D4": 78.6, "LC-ωPBE-D3(BJ)": 93.2, "CCSD(T)": 106.5, "ωB97M-V in C-PCM": 97.5}, "energy_without_thermal_terms_by_ωB97M-V_kJ_per_mol": 33.5, "centre": "Si2", "centre's_charge": 0.82, "centre's_neighbours": [{"atoms": "Si2–Si4", "group": "SiH₃, which leaves", "length_ang": 2.359, "bond_order": 0.93, "charge": 0.3}, {"atoms": "Si2–O1", "group": "OH", "length_ang": 1.722, "bond_order": 0.64, "charge": -0.83, "hydrogen_bonds_accepted": 1, "angle_from_the_leaving_atom": 120}, {"atoms": "Si2–Si3", "group": "SiH₃", "length_ang": 2.451, "bond_order": 0.83, "charge": 0.2, "angle_from_the_leaving_atom": 93}, {"atoms": "Si2–O12", "group": "OH", "length_ang": 1.956, "bond_order": 0.35, "charge": -0.79, "hydrogen_bonds_accepted": 2, "angle_from_the_leaving_atom": 90}, {"atoms": "Si2–H15", "group": "H", "length_ang": 1.494, "bond_order": 0.87, "charge": -0.19, "angle_from_the_leaving_atom": 117}]}, {"point": "saddle 2", "what": "Between the two ends of its descents, Si2–Si4 breaks, H23 moves from O5 to Si4 and H25 moves from O8 to O5.", "unstable_mode_per_cm": "77i", "that_mode_mostly_changes": ["Si2–Si4", "Si4–H23"], "free_energy_at_25_C_kJ_per_mol": {"ωB97M-V": 105.7, "PBE0-D3(BJ)": 102.7, "r²SCAN-D4": 101.4, "LC-ωPBE-D3(BJ)": 115.6, "CCSD(T)": 124.7, "ωB97M-V in C-PCM": 108.8}, "energy_without_thermal_terms_by_ωB97M-V_kJ_per_mol": 49.2, "centre": "Si2", "centre's_charge": 1.1, "centre's_neighbours": [{"atoms": "Si2–Si4", "group": "SiH₃, which leaves", "length_ang": 3.085, "bond_order": 0.3, "charge": -0.2}, {"atoms": "Si2–O1", "group": "OH", "length_ang": 1.707, "bond_order": 0.65, "charge": -0.88, "hydrogen_bonds_accepted": 1, "angle_from_the_leaving_atom": 178}, {"atoms": "Si2–Si3", "group": "SiH₃", "length_ang": 2.329, "bond_order": 0.96, "charge": 0.33, "angle_from_the_leaving_atom": 77}, {"atoms": "Si2–O13", "group": "OH", "length_ang": 1.701, "bond_order": 0.64, "charge": -0.84, "hydrogen_bonds_accepted": 1, "angle_from_the_leaving_atom": 84}, {"atoms": "Si2–H15", "group": "H", "length_ang": 1.481, "bond_order": 0.87, "charge": -0.18, "angle_from_the_leaving_atom": 74}], "other_changing_bonds": [{"atoms": "Si4–H23", "length_ang": 2.797, "bond_order": 0}, {"atoms": "O5–H25", "length_ang": 1.487, "bond_order": 0.21}, {"atoms": "O8–H25", "length_ang": 1.044, "bond_order": 0.62}]}, {"point": "the products' complex", "molecules": "H₃PO₄ + Si₂H₆O₂ + SiH₄ + 3 H₂O", "free_energy_at_25_C_kJ_per_mol": {"ωB97M-V": -70.1, "PBE0-D3(BJ)": -52.5, "r²SCAN-D4": -63.6, "LC-ωPBE-D3(BJ)": -60.2, "CCSD(T)": -62.7, "ωB97M-V in C-PCM": -66.5}, "energy_without_thermal_terms_by_ωB97M-V_kJ_per_mol": -122.8, "centre": "Si2", "centre's_charge": 1.2, "centre's_neighbours": [{"atoms": "Si2–Si4", "group": "SiH₄, which leaves", "length_ang": 4.372, "bond_order": 0, "charge": 0.57}, {"atoms": "Si2–O1", "group": "OH", "length_ang": 1.662, "bond_order": 0.75, "charge": -0.89, "hydrogen_bonds_accepted": 1}, {"atoms": "Si2–Si3", "group": "SiH₃", "length_ang": 2.353, "bond_order": 0.94, "charge": 0.33}, {"atoms": "Si2–O13", "group": "OH", "length_ang": 1.665, "bond_order": 0.74, "charge": -0.88, "hydrogen_bonds_accepted": 1}, {"atoms": "Si2–H15", "group": "H", "length_ang": 1.477, "bond_order": 0.9, "charge": -0.17}], "imaginary_modes_counted_as_real_per_cm": ["13i"]}], "barrier": {"at_25_C_kJ_per_mol": {"ωB97M-V": 105.7, "PBE0-D3(BJ)": 102.7, "r²SCAN-D4": 101.4, "LC-ωPBE-D3(BJ)": 115.6, "CCSD(T)": 124.7, "ωB97M-V in C-PCM": 108.8}, "range_over_the_methods_kJ_per_mol": 23.3, "that_range_as_percent_of_ωB97M-V's_barrier": 22, "by_ωB97M-V_it_runs": "from the separate reactants to saddle 2", "its_parts_by_ωB97M-V_kJ_per_mol": {"energy_in_a_vacuum": 24.8, "the_continuum": 24.4, "zero_point_energy": -0.5, "thermal_enthalpy": -2.4, "minus_T_times_entropy": 59.4}, "the_same_rise_by_the_structures'_B3LYP-D4_kJ_per_mol": 122.3}, "rates": [{"celsius": 25, "barrier_by_ωB97M-V_kJ_per_mol": 105.7, "log10_of_the_rate_per_second_with_1_mol_per_L_of_etchant": {"ωB97M-V": -5.7, "PBE0-D3(BJ)": -5.2, "r²SCAN-D4": -5.0, "LC-ωPBE-D3(BJ)": -7.5, "CCSD(T)": -9.1, "ωB97M-V in C-PCM": -6.3}, "log10_of_the_dilute_rate_constant_from_the_separate_reactants_by_ωB97M-V_L_per_mol_s": -5.7}, {"celsius": 80, "barrier_by_ωB97M-V_kJ_per_mol": 117.0, "log10_of_the_rate_per_second_with_1_mol_per_L_of_etchant": {"ωB97M-V": -4.4, "PBE0-D3(BJ)": -4.0, "r²SCAN-D4": -3.8, "LC-ωPBE-D3(BJ)": -5.9, "CCSD(T)": -7.3, "ωB97M-V in C-PCM": -4.9}}, {"celsius": 160, "barrier_by_ωB97M-V_kJ_per_mol": 133.7, "log10_of_the_rate_per_second_with_1_mol_per_L_of_etchant": {"ωB97M-V": -3.2, "PBE0-D3(BJ)": -2.8, "r²SCAN-D4": -2.7, "LC-ωPBE-D3(BJ)": -4.4, "CCSD(T)": -5.5, "ωB97M-V in C-PCM": -3.5}}], "another_path": {"mechanism": "direct: no adduct of the new group was found to lie on the path", "points": ["the reactants' complex", {"point": "saddle 3", "what": "Between the two ends of its descents, Si2–O13 forms, Si2–Si4 breaks and H32 moves from O13 to O11.", "unstable_mode_per_cm": "92i", "that_mode_mostly_changes": ["Si2–Si4"], "free_energy_at_25_C_kJ_per_mol": {"ωB97M-V": 110.3, "PBE0-D3(BJ)": 108.6, "r²SCAN-D4": 107.0, "LC-ωPBE-D3(BJ)": 121.0, "CCSD(T)": 129.3, "ωB97M-V in C-PCM": 119.9}, "energy_without_thermal_terms_by_ωB97M-V_kJ_per_mol": 51.2, "centre": "Si2", "centre's_charge": 1.12, "centre's_neighbours": [{"atoms": "Si2–Si4", "group": "SiH₃, which leaves", "length_ang": 3.197, "bond_order": 0.24, "charge": -0.24}, {"atoms": "Si2–O1", "group": "OH", "length_ang": 1.687, "bond_order": 0.67, "charge": -0.85, "hydrogen_bonds_accepted": 1, "angle_from_the_leaving_atom": 82}, {"atoms": "Si2–Si3", "group": "SiH₃", "length_ang": 2.34, "bond_order": 0.95, "charge": 0.34, "angle_from_the_leaving_atom": 80}, {"atoms": "Si2–O13", "group": "OH", "length_ang": 1.709, "bond_order": 0.65, "charge": -0.84, "hydrogen_bonds_accepted": 1, "angle_from_the_leaving_atom": 178}, {"atoms": "Si2–H15", "group": "H", "length_ang": 1.48, "bond_order": 0.88, "charge": -0.18, "angle_from_the_leaving_atom": 74}], "other_changing_bonds": [{"atoms": "O11–H32", "length_ang": 1.034, "bond_order": 0.64}, {"atoms": "O13–H32", "length_ang": 1.518, "bond_order": 0.19}]}, {"point": "intermediate 2", "what": "an intermediate with the bond broken and a new group on the centre", "molecules": "H₄PO₄⁺ + Si₂H₆O₂ + SiH₃⁻ + 3 H₂O", "free_energy_at_25_C_kJ_per_mol": {"ωB97M-V": 91.4, "PBE0-D3(BJ)": 86.2, "r²SCAN-D4": 81.3, "LC-ωPBE-D3(BJ)": 100.5, "CCSD(T)": 109.1, "ωB97M-V in C-PCM": 91.5}, "energy_without_thermal_terms_by_ωB97M-V_kJ_per_mol": 44.5, "centre": "Si2", "centre's_charge": 1.22, "centre's_neighbours": [{"atoms": "Si2–Si4", "group": "SiH₃, which leaves", "length_ang": 3.895, "bond_order": 0, "charge": -0.25}, {"atoms": "Si2–O1", "group": "OH", "length_ang": 1.671, "bond_order": 0.69, "charge": -0.87, "hydrogen_bonds_accepted": 1, "angle_from_the_leaving_atom": 55}, {"atoms": "Si2–Si3", "group": "SiH₃", "length_ang": 2.352, "bond_order": 0.94, "charge": 0.33, "angle_from_the_leaving_atom": 83}, {"atoms": "Si2–O13", "group": "OH", "length_ang": 1.664, "bond_order": 0.76, "charge": -0.86, "hydrogen_bonds_accepted": 1, "angle_from_the_leaving_atom": 161}, {"atoms": "Si2–H15", "group": "H", "length_ang": 1.483, "bond_order": 0.88, "charge": -0.18, "angle_from_the_leaving_atom": 82}], "imaginary_modes_counted_as_real_per_cm": ["23i"]}, {"point": "saddle 4", "what": "Between the two ends of its descents, H31 moves from O13 to Si4 and H32 moves from O5 to O13.", "unstable_mode_per_cm": "811i", "that_mode_mostly_changes": ["O13–H31", "Si4–H31"], "free_energy_at_25_C_kJ_per_mol": {"ωB97M-V": 96.2, "PBE0-D3(BJ)": 89.7, "r²SCAN-D4": 82.3, "LC-ωPBE-D3(BJ)": 105.9, "CCSD(T)": 111.3, "ωB97M-V in C-PCM": 102.0}, "energy_without_thermal_terms_by_ωB97M-V_kJ_per_mol": 48.8, "centre": "Si2", "centre's_charge": 1.19, "centre's_neighbours": [{"atoms": "Si2–Si4", "group": "SiH₃, which leaves", "length_ang": 4.023, "bond_order": 0, "charge": -0.07}, {"atoms": "Si2–O1", "group": "OH", "length_ang": 1.678, "bond_order": 0.7, "charge": -0.87, "hydrogen_bonds_accepted": 1, "angle_from_the_leaving_atom": 96}, {"atoms": "Si2–Si3", "group": "SiH₃", "length_ang": 2.354, "bond_order": 0.94, "charge": 0.31, "angle_from_the_leaving_atom": 77}, {"atoms": "Si2–O13", "group": "OH", "length_ang": 1.642, "bond_order": 0.79, "charge": -0.91, "hydrogen_bonds_accepted": 1, "angle_from_the_leaving_atom": 45}, {"atoms": "Si2–H15", "group": "H", "length_ang": 1.481, "bond_order": 0.9, "charge": -0.17, "angle_from_the_leaving_atom": 153}], "other_changing_bonds": [{"atoms": "Si4–H31", "length_ang": 1.926, "bond_order": 0.44}, {"atoms": "O5–H32", "length_ang": 1.042, "bond_order": 0.62}, {"atoms": "O13–H31", "length_ang": 1.157, "bond_order": 0.47}, {"atoms": "O13–H32", "length_ang": 1.483, "bond_order": 0.21}]}, "the products' complex"], "barrier_at_25_C_kJ_per_mol": {"ωB97M-V": 110.3, "PBE0-D3(BJ)": 108.6, "r²SCAN-D4": 107.0, "LC-ωPBE-D3(BJ)": 121.0, "CCSD(T)": 129.3, "ωB97M-V in C-PCM": 119.9}}, "net_reaction": {"about": "That bond's reaction with the neutral reagent, between separate molecules in the continuum with no explicit water, each at 1 mol/L but for water, which is pure. Against eight measured equilibria, ωB97M-V's net reactions are 28 kJ/mol (109%) too favourable for the four in which HF replaces a borate's OH, and 6 (47%) off on average for the rest.", "smiles": "O + O[SiH]([SiH3])[SiH3] >> O[SiH](O)[SiH3] + [SiH4]", "free_energy_at_25_C_kJ_per_mol": {"ωB97M-V": -110.0, "PBE0-D3(BJ)": -87.0, "r²SCAN-D4": -100.7, "LC-ωPBE-D3(BJ)": -95.6, "CCSD(T)": -104.3, "ωB97M-V in C-PCM": -114.3}, "energy_without_thermal_terms_by_ωB97M-V_kJ_per_mol": -95.2}, "other_saddles_or_held_points": {"about": "These are the structures' own B3LYP-D4 energies, with no thermal terms, above the reactants' complex. None is on the paths above.", "list": [{"between": ["the reactants' complex", "an adduct"], "is_a_saddle": true, "energy_kJ_per_mol": 60.7, "changing_bonds_ang": ["O–H 1.19", "Si–O 2.58", "O–H 1.22", "O–H 1.02", "O–H 1.56"]}, {"between": ["an adduct", "a side reaction's product"], "is_a_saddle": true, "energy_kJ_per_mol": 64.5, "changing_bonds_ang": ["O–Si 2.21", "O–H 1.19", "O–H 1.22"]}, {"between": ["the reactants' complex", "an adduct"], "is_a_saddle": true, "energy_kJ_per_mol": 88.7, "changing_bonds_ang": ["O–H 1.04", "O–H 1.49", "O–H 1.14", "O–H 1.29"]}, {"between": ["intermediate 2", "intermediate 1"], "is_a_saddle": true, "energy_kJ_per_mol": 116.4, "changing_bonds_ang": ["Si–Si 3.33"]}]}, "starts_in_the_search": 8674, "series": ["Si(SiH₃)–SiH₃, with H or OH on the centre, in which what changes is the number of OH groups on the centre", "SiH(SiH₃)(OH)–SiH₃ with each etchant"], "structures_ang": {"the separate cluster": ["O -0.884 -1.201 -1.616", "Si -0.354 0.138 -0.758", "Si -1.498 0.364 1.288", "Si 1.972 0.069 -0.392", "H -0.777 -2.074 -1.207", "H -0.682 1.289 -1.640", "H -1.045 1.600 1.982", "H -2.969 0.446 1.080", "H -1.213 -0.800 2.169", "H 2.719 -0.046 -1.674", "H 2.406 1.311 0.303", "H 2.326 -1.096 0.463"], "the reactants' complex": ["O 0.892 -0.203 -1.072", "Si 0.365 -1.362 -2.162", "Si -1.964 -1.624 -1.943", "Si 0.954 -0.566 -4.290", "O -0.446 2.230 -0.889", "O 0.509 0.999 3.758", "P 0.694 1.030 2.215", "O -0.288 2.146 1.701", "O 2.167 1.539 2.056", "O 0.458 -0.281 1.522", "O 3.064 1.334 -0.366", "O -1.636 -0.147 4.546", "O -1.632 -1.814 2.409", "H 0.704 -0.332 -0.096", "H 1.044 -2.661 -1.893", "H -2.326 -2.045 -0.562", "H -2.468 -2.646 -2.899", "H -2.641 -0.331 -2.228", "H 0.535 -1.547 -5.325", "H 2.422 -0.355 -4.394", "H 0.268 0.727 -4.554", "H -1.349 2.100 -1.219", "H 0.029 1.395 -1.109", "H -0.369 0.574 4.097", "H -0.394 2.199 0.688", "H 2.554 1.459 1.112", "H 2.391 0.748 -0.787", "H 3.900 0.847 -0.419", "H -2.398 0.453 4.544", "H -1.792 -0.782 3.796", "H -0.893 -1.307 1.997", "H -2.356 -1.773 1.765"], "saddle 1": ["O 0.086 -0.750 -1.475", "Si -1.465 -0.010 -1.524", "Si -2.318 -1.349 -3.378", "Si -3.132 -0.710 -0.011", "O -0.323 0.265 2.299", "O 3.835 1.201 -1.073", "P 2.752 0.978 0.074", "O 2.198 -0.493 -0.068", "O 1.627 1.944 -0.360", "O 3.337 1.181 1.428", "O 1.495 1.737 3.336", "O -0.675 1.115 -0.084", "O 1.071 -1.889 2.075", "H 0.205 -1.489 -2.090", "H -1.688 1.269 -2.260", "H -2.581 -2.800 -3.103", "H -1.489 -1.350 -4.630", "H -3.644 -0.788 -3.790", "H -3.568 0.316 0.979", "H -2.594 -1.864 0.768", "H -4.350 -1.196 -0.719", "H 0.358 0.904 2.734", "H 0.152 -0.638 2.233", "H 4.718 0.848 -0.866", "H 1.369 -0.595 -0.663", "H 0.599 1.602 -0.252", "H 1.303 2.687 3.324", "H 2.227 1.603 2.678", "H -1.243 1.893 0.035", "H -0.479 0.596 1.328", "H 1.618 -1.558 1.330", "H 0.598 -2.661 1.724"], "intermediate 1": ["O 0.091 -0.740 -1.464", "Si -1.461 0.005 -1.499", "Si -2.311 -1.360 -3.348", "Si -3.147 -0.714 -0.014", "O -0.323 0.263 2.284", "O 3.847 1.205 -1.071", "P 2.765 0.982 0.076", "O 2.200 -0.481 -0.068", "O 1.646 1.960 -0.363", "O 3.346 1.187 1.430", "O 1.490 1.736 3.331", "O -0.681 1.119 -0.093", "O 1.066 -1.895 2.063", "H 0.206 -1.477 -2.081", "H -1.705 1.268 -2.258", "H -2.601 -2.803 -3.057", "H -1.466 -1.397 -4.589", "H -3.623 -0.789 -3.793", "H -3.554 0.267 1.034", "H -2.650 -1.927 0.701", "H -4.380 -1.122 -0.746", "H 0.357 0.901 2.723", "H 0.149 -0.640 2.219", "H 4.730 0.852 -0.867", "H 1.366 -0.583 -0.662", "H 0.638 1.626 -0.260", "H 1.296 2.686 3.319", "H 2.226 1.605 2.679", "H -1.251 1.895 0.032", "H -0.478 0.597 1.314", "H 1.621 -1.562 1.325", "H 0.594 -2.664 1.703"], "saddle 2": ["O 0.841 0.017 -2.386", "Si 0.209 -1.337 -1.562", "Si -2.036 -0.779 -1.288", "Si -0.944 -3.838 -0.171", "O -0.880 -1.505 2.705", "O 1.008 2.949 2.170", "P 0.502 1.567 1.704", "O -0.101 0.890 2.946", "O 1.720 0.803 1.127", "O -0.610 1.684 0.633", "O 0.249 2.512 -1.597", "O 1.660 4.307 0.113", "O 1.252 -1.283 -0.219", "H 1.768 -0.035 -2.668", "H 0.528 -2.476 -2.452", "H -2.415 -0.679 0.142", "H -2.860 -1.840 -1.927", "H -2.411 0.514 -1.941", "H -1.486 -4.507 -1.420", "H -2.069 -4.178 0.793", "H 0.053 -4.907 0.253", "H -0.306 -2.115 3.197", "H -0.877 -1.842 1.787", "H 1.318 3.555 1.384", "H -0.412 -0.100 2.837", "H 1.533 -0.048 0.569", "H -0.320 2.058 -0.292", "H -0.414 2.896 -2.192", "H 2.618 4.340 -0.035", "H 1.299 3.758 -0.619", "H 1.076 -2.013 0.399", "H 0.505 1.633 -1.991"], "the products' complex": ["O -1.422 0.725 -1.031", "Si -1.719 -0.716 -0.260", "Si -3.395 -0.458 1.372", "Si 0.574 -2.190 -3.677", "O 0.205 -0.638 3.000", "O 0.979 1.167 -2.138", "P 2.134 0.856 -1.111", "O 2.018 -0.651 -0.661", "O 1.774 1.733 0.149", "O 3.455 1.120 -1.715", "O -0.815 2.722 0.588", "O 2.465 0.828 2.428", "O -0.312 -1.270 0.437", "H -1.330 1.534 -0.446", "H -2.051 -1.671 -1.336", "H -3.712 -1.768 1.999", "H -4.629 0.089 0.749", "H -2.933 0.479 2.430", "H 1.927 -1.625 -3.896", "H -0.436 -1.107 -3.731", "H 0.280 -3.183 -4.742", "H 0.311 -1.408 3.583", "H -0.494 -0.103 3.413", "H 0.516 -2.861 -2.357", "H 1.145 -0.924 -0.245", "H 2.094 1.387 1.067", "H -0.955 3.624 0.261", "H 0.142 2.544 0.464", "H 1.680 0.314 2.735", "H 2.599 1.525 3.088", "H 0.050 0.987 -1.811", "H -0.145 -1.061 1.396"], "saddle 3": ["O 1.444 -0.837 -0.445", "Si 0.424 -1.025 -1.774", "Si -1.879 -0.621 -1.678", "Si -0.530 -3.576 -0.100", "O -0.837 -0.793 2.129", "O 0.529 2.871 2.338", "P 0.527 2.286 0.890", "O -0.723 1.366 0.678", "O 1.803 1.380 0.803", "O 0.495 3.397 -0.110", "O 0.299 2.761 -2.516", "O 0.473 0.893 4.016", "O 0.972 0.306 -2.696", "H 1.292 -1.550 0.204", "H 0.812 -2.215 -2.565", "H -2.478 -0.711 -0.329", "H -2.519 -1.644 -2.548", "H -2.212 0.715 -2.251", "H -1.427 -4.094 -1.210", "H -1.344 -4.073 1.087", "H 0.523 -4.672 -0.128", "H -1.730 -0.980 2.462", "H -0.633 -1.539 1.518", "H 0.542 2.146 3.059", "H -0.792 0.534 1.255", "H 1.694 0.510 0.287", "H 0.928 3.282 -3.046", "H 0.391 3.055 -1.503", "H 0.129 0.167 3.452", "H 1.357 0.606 4.294", "H 1.900 0.292 -2.982", "H 0.569 1.765 -2.593"], "intermediate 2": ["O 1.199 -0.938 -0.682", "Si 0.358 -1.040 -2.123", "Si -1.963 -0.809 -1.823", "Si -0.011 -3.514 0.864", "O -0.678 -0.581 2.313", "O 0.788 2.884 2.065", "P 0.540 2.225 0.689", "O -0.748 1.360 0.664", "O 1.762 1.320 0.364", "O 0.378 3.378 -0.304", "O -0.034 2.831 -2.680", "O 0.846 1.124 3.894", "O 0.842 0.275 -3.020", "H 0.893 -1.585 0.035", "H 0.768 -2.282 -2.822", "H -2.367 -1.272 -0.473", "H -2.674 -1.624 -2.843", "H -2.357 0.613 -1.997", "H 1.001 -4.618 1.113", "H -0.429 -3.894 -0.552", "H -1.195 -4.106 1.609", "H -1.541 -0.823 2.688", "H -0.336 -1.412 1.860", "H 0.859 2.206 2.854", "H -0.766 0.550 1.307", "H 1.560 0.409 -0.063", "H -0.988 2.829 -2.863", "H 0.189 3.137 -1.335", "H 0.361 0.389 3.447", "H 1.740 0.783 4.059", "H 1.734 0.286 -3.405", "H 0.268 1.900 -2.838"], "saddle 4": ["O 1.603 -1.351 -0.808", "Si 2.007 -0.962 0.773", "Si 1.663 -2.872 2.105", "Si -1.784 -0.542 2.053", "O 0.756 2.664 0.593", "O -0.089 1.759 -4.125", "P 0.328 1.370 -2.651", "O 1.407 0.251 -2.829", "O -0.907 0.755 -1.916", "O 0.790 2.613 -1.978", "O -1.029 -1.785 -1.315", "O -1.704 3.090 1.304", "O 1.098 0.281 1.342", "H 0.692 -1.708 -0.954", "H 3.420 -0.529 0.687", "H 1.769 -2.540 3.551", "H 2.673 -3.920 1.792", "H 0.313 -3.443 1.851", "H -2.217 -1.178 3.354", "H -2.826 0.562 1.948", "H -2.401 -1.530 1.073", "H -0.209 2.854 0.863", "H 0.784 2.674 -0.427", "H -0.420 1.028 -4.677", "H 1.575 -0.346 -2.023", "H -0.963 -0.245 -1.774", "H -1.388 -2.429 -1.946", "H -1.578 -1.853 -0.509", "H -2.106 2.226 1.516", "H -2.239 3.441 0.574", "H 0.029 -0.019 1.667", "H 0.953 1.685 0.889"]}, "run_times": ["search by a learned potential (OrbMol-v2) plus a model of solvation (32 atoms): 1,016 s on 32 vCPUs (AMD EPYC).", "convergence of saddles, with the descents to their ends, by B3LYP-D4 in C-PCM water, in PySCF, 12 runs (32 atoms): 145 to 1,891 s each on 16 vCPUs (AMD EPYC, Intel Xeon).", "relaxation of the lowest candidates by B3LYP-D4 in C-PCM water, in PySCF, 7 runs (32 atoms): 59 to 842 s each on 16 vCPUs (AMD EPYC, Intel Xeon).", "vibrations by B3LYP-D4 in C-PCM water, in PySCF, 9 runs (32 atoms): 814 to 1,718 s each on 32 vCPUs (AMD EPYC, Intel Xeon).", "def2-TZVPD single points in PySCF, in four functionals in SMD water, and in ωB97M-V also in C-PCM and a vacuum, 14 runs (32 atoms): 788 to 1,112 s each on 8 vCPUs (AMD EPYC, Intel Xeon).", "search by a learned potential (OrbMol-v2) plus a model of solvation, 3 runs (12 to 20 atoms): 17 to 636 s each on 16 vCPUs (AMD EPYC, Intel Xeon).", "relaxation of the lowest candidates by B3LYP-D4 in C-PCM water, in PySCF, 4 runs (3 to 12 atoms): 15 to 125 s each on 4 vCPUs (AMD EPYC).", "vibrations by B3LYP-D4 in C-PCM water, in PySCF, 4 runs (3 to 12 atoms): 7 to 205 s each on 4 vCPUs (AMD EPYC).", "relaxation of the lowest candidates by B3LYP-D4 in C-PCM water, in PySCF, 2 runs (20 atoms): 146 to 182 s each on 8 vCPUs (AMD EPYC).", "vibrations by B3LYP-D4 in C-PCM water, in PySCF, 2 runs (20 atoms): 343 to 352 s each on 16 vCPUs (AMD EPYC, Intel Xeon).", "def2-TZVPD single points in PySCF, in four functionals in SMD water, and in ωB97M-V also in C-PCM and a vacuum, 6 runs (3 to 20 atoms): 18 to 464 s each on 4 vCPUs (AMD EPYC, Intel Xeon).", "search by a learned potential (OrbMol-v2) plus a model of solvation, 3 runs (3 to 10 atoms): 10 to 215 s each on 4 vCPUs (AMD EPYC)."]}